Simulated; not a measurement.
{"formula": "KGa2VO6", "space_group": "C2/c", "property": "orbital make-up of the electronic states", "method": {"name": "r²SCAN, with Löwdin's projections of the states", "program": "our DFT code", "known_error": "In our tests on 61 crystals, our DFT code and VASP agreed within 0.05 eV on a centre and 1 point on a share nine times in ten, but another choice of orbitals often changes a share by 10 to 60% of itself, and typically moves a centre by 0.1 eV, or by 0.3 for an early metal's d and 0.7 for a metal's p."}, "notes": ["Our DFT code projects the states on free atoms' orbitals, made orthogonal by Löwdin's method, and our own script averages over energy, so counts and shares are approximate.", "A shell's centre is the mean energy of the middle 80% of its filled states, over all its element's atoms, and its marks are the means around their 10% and 90% points. Its count includes its share of the bonds, so a formally empty shell has one too.", "What a shell has below the lowest energy that is counted, as in the 2s bands of N, O and F, is left out, so its count can be short.", "Energies are from the valence-band top, and states are counted down to −12 eV, or −17 for K 3p and Ga 4s. A shell may have gaps between its marks, so its centre is a mean and needn't be a level. Weight in a distant band can pull a mark far out, and the centre too.", "The shares of the highest filled and the lowest empty state are means over any states that are degenerate with them. Those within 0.3 eV can differ, since a flatter band nearby can outweigh that state.", "The rest of the states lies in shells that aren't named, such as most elements' outer s, or in no orbital, as between the atoms. Most metals' empty p shells aren't projected on, so their neighbours' counts and shares take in part of that weight.", "The remaining notes are on the crystal's structure and ground state.", "In a chromate or an alkali metal's vanadate, the gap in r²SCAN can be too wide, as four were by 15 to 23% in our tests."], "structure": {"cell": {"a": 8.92, "b": 11.518, "c": 6.122, "beta": 113.38}, "sites": [["K", "4e", 0, 0.1039, 0.25], ["Ga", "8f", 0.1257, 0.4262, 0.1535], ["V", "4e", 0, 0.8017, 0.25], ["O", "8f", 0.0801, 0.2769, 0.0056], ["O", "8f", 0.1205, 0.4494, 0.4552], ["O", "8f", 0.1425, 0.1052, 0.7254]], "relaxed_in": "r²SCAN", "starting_structure": "a calculated one from the Alexandria database"}, "values": {"filled_shells": {"K 3p": {"electrons_per_atom": 6.0, "centre_eV": -11.23, "lower_mark_eV": -11.3, "upper_mark_eV": -11.2}, "Ga 4s": {"electrons_per_atom": 0.5, "centre_eV": -5.56, "lower_mark_eV": -6.3, "upper_mark_eV": -3.2}, "Ga 4p": {"electrons_per_atom": 0.7, "centre_eV": -3.34, "lower_mark_eV": -4.7, "upper_mark_eV": -1.4}, "V 3d": {"electrons_per_atom": 2.9, "centre_eV": -3.38, "lower_mark_eV": -5.0, "upper_mark_eV": -2.0}, "O 2p": {"electrons_per_atom": 4.9, "centre_eV": -2.17, "lower_mark_eV": -4.7, "upper_mark_eV": -0.4}}, "shares_within_0.3_eV_of_the_valence_band_top_percent": {"O 2p": 96, "Ga 4p": 1, "the rest": 2}, "shares_within_0.3_eV_of_the_conduction_band_bottom_percent": {"V 3d": 68, "O 2p": 25, "Ga 4s": 2, "Ga 4p": 2, "the rest": 4}, "shares_of_the_highest_filled_state_percent": {"O 2p": 97, "Ga 4p": 1, "the rest": 2}, "shares_of_the_lowest_empty_state_percent": {"V 3d": 63, "O 2p": 19, "Ga 4s": 11, "the rest": 7}}, "ground_state": {"method": "r²SCAN", "program": "our DFT code", "energy_above_hull_meV_per_atom": 59, "magnetic_order": "none"}, "notes_on_the_results": {"notes": ["The highest energy at which K 3p holds most of the states is −11.14 eV, and the next band begins 4.80 eV above that."]}, "run_times": {"this_property": ["Our DFT code, r²SCAN single point with density of states (20 atoms, 80 k-points, 810-point k-mesh for the density of states): 23 s on 16 vCPUs (AMD EPYC)."]}}